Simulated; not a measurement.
{"formula": "Sr3Ir4Zn2", "space_group": "C2/m", "property": "relaxed structure and formation energy", "method": {"name": "r²SCAN", "program": "dft", "known_error": "On alloys and other crystals with few anions or none in our tests, it missed measured formation enthalpies by 0.05 eV per atom and volumes by 1.5% on average. Its competing phases and elements may have used any of our builds. Put on one zero, their energies agreed within 0.13 meV per atom in nine of ten, but about one magnetic run in fifty ended in another state."}, "notes": ["A learned potential took the relaxation's first steps, and DFT finished it. No distortion of lower symmetry was looked for, except any that an order of spins or orbitals brings, so the crystal may be unstable against one.", "The values with spin–orbit coupling rest on a further run, with no atom moved. All the others leave it out.", "The hull is built from a list of measured and predicted phases of these elements, in the same method. Most of those were relaxed by a learned potential and then loosely by DFT, which in a few left the potential's cell as it was.", "In our tests the cohesive energies of 22 transition metals missed by 0.4 eV per atom on average, and a compound carries its elements' errors in proportion.", "The states at the Fermi level are averaged over about 0.1 eV.", "A label such as Sr1 counts that element's sites, in the structure's order.", "The formation energy is relative to fcc Sr (ferromagnetic in r²SCAN, unlike the real metal; the moments lower that metal by about 8 meV per Sr atom), fcc Ir and hcp Zn."], "values": {"formation_energy_eV_per_atom": -0.317, "energy_above_hull_meV_per_atom": 58, "cohesive_energy_eV_per_atom": 4.41, "band_gap_eV": 0.0, "states_at_fermi_level_per_eV_per_atom": 0.64, "unenhanced_sommerfeld_coefficient_mJ_per_K2_per_mol_of_atoms": 1.51, "density_g_per_cm3": 9.44, "volume_Å3_per_atom": 22.72, "magnetic_order": "none", "formation_energy_with_spin_orbit_eV_per_atom": -0.311, "band_gap_with_spin_orbit_eV": 0.0, "states_at_fermi_level_with_spin_orbit_per_eV_per_atom": 0.65, "dimensions_of_bonding": 3, "is_polar": false, "nearest_neighbours_Å": {"Ir–Ir": 2.45, "Ir–Zn": 2.57, "Sr–Ir": 3.01}, "neighbours": {"Sr1": "6 Ir (2 at 3.01 and 4 at 3.48 Å, the nearest two 180° apart), 4 Zn at 3.42 Å and 2 Sr at 3.44 Å", "Sr2": "5 Ir (2 at 3.12, 2 at 3.16 and 1 at 3.34 Å), 4 Zn (1 at 3.16, 1 at 3.39 and 2 at 3.81 Å) and 3 Sr (1 at 3.44 and 2 at 3.60 Å)", "Ir1": "3 Ir at 2.55 Å, 3 Zn (1 at 2.65 and 2 at 2.66 Å) and 3 Sr (1 at 3.01 and 2 at 3.48 Å)", "Ir2": "2 Ir at 2.45 and 2.55 Å, 2 Zn at 2.57 Å and 5 Sr (2 at 3.12, 2 at 3.16 and 1 at 3.34 Å)", "Zn": "5 Ir (2 at 2.57, 1 at 2.65 and 2 at 2.66 Å) and 6 Sr at 3.16 to 3.81 Å"}, "lowest_mixture_of_other_formulas": [{"formula": "Sr3Ir3Zn", "space_group": "Cmcm", "share_of_atoms": 0.518, "formation_energy_eV_per_atom": -0.37, "structure_is_from": "Alexandria"}, {"formula": "SrIr2Zn3", "space_group": "P6/mmm", "share_of_atoms": 0.296, "formation_energy_eV_per_atom": -0.383, "structure_is_by_analogy": true}, {"formula": "SrIr2", "space_group": "P4_132", "share_of_atoms": 0.185, "formation_energy_eV_per_atom": -0.379, "structure_is_from": "our own calculations"}], "energy_above_that_mixture_meV_per_atom": 58}, "structure": {"cell": {"a": 11.182, "b": 4.287, "c": 9.972, "beta": 121.2}, "sites": [["Sr", "2a", 0, 0, 0], ["Sr", "4i", 0.1008, 0, 0.3899], ["Ir", "4i", 0.2985, 0, 0.079], ["Ir", "4i", 0.3909, 0, 0.3724], ["Zn", "4i", 0.2284, 0, 0.7808]], "relaxed_in": "r²SCAN", "before_relaxation": {"source": "a calculated one from the Alexandria database", "space_group": "C2/m", "cell": {"a": 11.25, "b": 4.322, "c": 10.079, "beta": 121.37}, "sites": [["Sr", "2a", 0, 0, 0], ["Sr", "4i", 0.0995, 0, 0.3902], ["Ir", "4i", 0.2986, 0, 0.0786], ["Ir", "4i", 0.3897, 0, 0.3721], ["Zn", "4i", 0.2319, 0, 0.7809]]}}, "notes_on_the_results": {"notes": ["Another structure of this formula, one from OQMD in space group C2/m too but with its atoms arranged differently, lies 58 meV per atom below the crystal. That structure has a formation energy of −0.375 eV per atom and 22.6 Å³ per atom, and is listed with 9 atoms in its primitive cell. On its own mesh of k-points, that structure's gap is zero in r²SCAN.", "No lower state came from starting with parallel or opposed spins."]}, "run_times": {"relaxation_and_ground_state": ["The learned potential PET-MAD, first guess at the structure, which DFT may not use (9 atoms): 15 s on 4 vCPUs (AMD EPYC).", "r²SCAN single point, 3 runs (9 atoms): from 10 s (240 k-points, light settings) to 29 s (72 k-points, spin-polarised) on 4 vCPUs (Intel Xeon), summing to 57 s.", "r²SCAN single point, 9 runs: from 9 s (9 atoms, 480 k-points) to 22 s (9 atoms, 240 k-points, spin-polarised, light settings) on 16 vCPUs (Intel Xeon), summing to 2.2 min.", "r²SCAN relaxation (9 atoms, 240 k-points, 7 steps): 14 s on 16 vCPUs (AMD EPYC).", "r²SCAN single point with band energies (9 atoms, 240 k-points, bands at 315 k-points): 21 s on 16 vCPUs (Intel Xeon).", "r²SCAN single point with density of states (9 atoms, 108 k-points, 864-point k-mesh for the density of states): 8 s on 16 vCPUs (AMD EPYC).", "r²SCAN+SOC single point with density of states (9 atoms, 108 k-points, 864-point k-mesh for the density of states): 62 s on 16 vCPUs (Intel Xeon).", "Together these used 68 vCPU-minutes."]}}